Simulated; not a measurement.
{"formula": "La2Au5Si3", "space_group": "Ibam", "property": "Mössbauer parameters", "of": {"nucleus": "197Au"}, "method": {"name": "r²SCAN", "program": "dft", "known_error": "Those of linear gold(I) were 11 to 38% too small, and those of square-planar gold(III) up to 1.9 mm/s off, most of all where the measured one is near zero."}, "notes": ["Spin–orbit coupling is left out, which can move the gradients at and beside Au. In our tests it moved some heavy elements' by next to nothing, and Bi's in Bi₂Se₃ by over half.", "The line was fitted to shifts from −1.47 to +2.45 mm/s, so one outside that range may be further off."], "structure": {"cell": {"a": 10.16, "b": 12.805, "c": 6.247}, "sites": [["La", "8j", 0.2416, 0.3713, 0], ["Au", "4a", 0, 0, 0.25], ["Au", "8g", 0, 0.2309, 0.25], ["Au", "8j", 0.1263, 0.6145, 0], ["Si", "4b", 0.5, 0, 0.25], ["Si", "8j", 0.1352, 0.1204, 0]], "relaxed_in": "r²SCAN", "starting_structure": "a calculated one from the Alexandria database"}, "values": {"sites": {"Au1": {"isomer_shift_mm_per_s": null, "quadrupole_splitting_mm_per_s": -1.07, "Vzz_1e21_V_per_m2": -9.37, "asymmetry": 0.71, "Vzz_axis": "along a"}, "Au2": {"isomer_shift_mm_per_s": null, "quadrupole_splitting_mm_per_s": -0.77, "Vzz_1e21_V_per_m2": -6.72, "asymmetry": 0.68, "Vzz_axis": "at 34° to its shortest bond (to Si)"}, "Au3": {"isomer_shift_mm_per_s": null, "quadrupole_splitting_mm_per_s": -0.75, "Vzz_1e21_V_per_m2": -7.06, "asymmetry": 0.04, "Vzz_axis": "at 31° to its shortest bond (to Si)"}}}, "ground_state": {"method": "r²SCAN", "program": "dft", "energy_above_hull_meV_per_atom": 4, "magnetic_order": "none"}, "notes_on_the_results": {"notes": ["The parameters are for atoms at rest. Velocities are for the γ ray of 77.3 keV. The splitting has the sign of eQVzz, for the ground level's tabulated quadrupole moment Q of +547 mb (Stone, IAEA, INDC(NDS)-0833, 2021). A site's number counts its element's sites in the structure's order.", "At Au1 the isomer shift comes out as +2.29 mm/s.", "At Au2 the isomer shift comes out as +2.58 mm/s.", "At Au3 the isomer shift comes out as +4.09 mm/s.", "By Löwdin's projections in the DFT code, Au1's d orbitals hold 9.58 electrons, and dxy + dx²−y² − (dxz + dyz)/2 − dz² is +0.02, with z along the axis of Vzz; Au2's d orbitals hold 9.61 electrons, and dxy + dx²−y² − (dxz + dyz)/2 − dz² is +0.06, with z along the axis of Vzz; Au3's d orbitals hold 9.52 electrons, and dxy + dx²−y² − (dxz + dyz)/2 − dz² is +0.07, with z along the axis of Vzz. These counts move charge from anions to cations, so they compare only between sites with like neighbours, and to about 0.03 electron. A positive imbalance makes Vzz more positive, but uneven p orbitals, which aren't counted, often outweigh it.", "The isomer shift is against a source in Pt, from the density at the nucleus by a straight line that is fitted to the measured shifts of 12 sites. It misses those by nearly a fifth of their range, so the shift isn't given as a value."]}, "run_times": {"this_property": ["r²SCAN single point with electric field gradients (20 atoms, 540 k-points): 5.4 min on 4 vCPUs (Intel Xeon).", "r²SCAN single point with electric field gradients on a coarser k-mesh as a check (20 atoms, 256 k-points): 3.4 min on 4 vCPUs (Intel Xeon).", "r²SCAN single point (20 atoms, 256 k-points): 20 s on 16 vCPUs (AMD EPYC).", "Together these used 40 vCPU-minutes."]}}